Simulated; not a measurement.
{"material": "amorphous Hf₀.₈Sc₀.₂O₁.₉ on 4H-SiC", "family": "amorphous insulators on GaN and silicon carbide", "design": {"channel": "4H-SiC", "host": "Hf", "guest": "Sc", "share": 0.2, "nitrogen": 0}, "what": "one periodic stack of amorphous Hf₀.₈Sc₀.₂O₁.₉ and 4H-SiC(0001), with two interfaces", "formula": "Hf24Sc6C120H24O69Si120", "method": "Quenched from the melt with the learned potential PET-MAD, and partly relaxed in r²SCAN with the channel's inner planes held. The barriers use this stack's line-up, HSE06 edges for the channel, and dielectric-dependent PBE0 edges for the vibrating glass. The channel is two mirrored halves, whose backs are capped with hydrogen and face each other across a gap.", "check_against_measurements": {"summary": "Barriers for holes were compared with 18 photoemission values from three groups, mostly of simple oxides on GaN. A change of insulator within one group's values was 0.63 eV off, against 1.03 eV for predicting no change, but among the metal oxides alone it was hardly better than predicting no change. Barriers for electrons failed the same check (1.6 eV off, no better than no change), and oxynitrides, the interface's own dipole and the other properties are unchecked.", "properties": {"barrier for holes": {"bar": "missed, with an error in a change of 0.63 eV, where 0.5 was allowed and predicting no change gives 1.03", "least_change_taken_as_resolved": "0.65 eV"}}, "failed": {"barrier for electrons": "an error in a change of 1.63 eV, against a bar of 0.50 and 1.60 for predicting no change"}}, "known_limit": "Against 12 measured cases on GaN and SiC, ten of this method's conduction edges were within about 0.8 eV, as often high as low. MgO's was about 3 eV too low, and that of an oxide of Al and Ti 1.5 eV too high. So a change in the barrier for electrons between insulators was no better than predicting none.", "caveats": ["By our own rule, a cell is partly crystallised if its cations' strongest Bragg peak is over half a perfect crystal's. Glassy ones have 0.15 to 0.4 of it, and some lie between.", "The hybrid's gaps of these glasses can miss those of real films by about 2 eV either way. Silica's is 9.9 eV against a measured 8.9 (Afanas'ev and Stesmans, 2000), and MgO's barriers on GaN are 2.3 eV for holes and 0.1 for electrons, against a measured 1.2 and 2.8 (Supardan and colleagues, 2019)."], "against_photoemission": "This very pair wasn't compared. In the check's HfO₂ on 4H-SiC, the insulator's conduction edge over the channel's valence edge is 0.23 eV above one group's measured value, and the barrier for holes is 0.57 eV above one group's measured value. This design may miss by another amount.", "quench_ps": 13.8, "partly_crystallised": false, "strongest_bragg_peak_of_the_cations": 0.432, "barriers_ev": {"electrons": 0.898, "holes": 2.197}, "r2scan_gap_at_one_k_point_ev": 2.837, "largest_force_left_ev_angstrom": 0.09, "structure_from_learned_potential": {"lattice_angstrom": [[9.228, 5.328, 0.0], [-9.228, 5.328, 0.0], [0.0, 0.0, 43.698]], "sites_fractional": [["Si", 0.0022, 0.5043, 0.6284], ["Si", 0.1676, 0.8351, 0.6269], ["Si", 0.9982, 0.0009, 0.6272], ["Si", 0.1676, 0.3356, 0.628], ["Si", 0.3333, 0.6693, 0.6261], ["Si", 0.3315, 0.1659, 0.6273], ["Si", 0.4984, 0.5046, 0.6273], ["Si", 0.6698, 0.837, 0.6258], ["Si", 0.5009, 0.0015, 0.6261], ["Si", 0.6679, 0.3377, 0.6266], ["Si", 0.8326, 0.6676, 0.6282], ["Si", 0.8341, 0.1678, 0.6275], ["C", 0.1672, 0.6691, 0.6125], ["C", 0.3334, 0.0013, 0.6124], ["C", 0.1659, 0.1672, 0.6132], ["C", 0.3329, 0.5021, 0.6125], ["C", 0.5017, 0.8352, 0.6123], ["C", 0.4987, 0.3358, 0.6135], ["C", 0.6667, 0.6681, 0.6128], ["C", 0.8346, 0.0024, 0.6121], ["C", 0.6681, 0.1702, 0.6129], ["C", 0.8349, 0.5024, 0.6132], ["C", 0.9997, 0.8344, 0.6134], ["C", 0.0006, 0.3361, 0.6139], ["Si", 0.1664, 0.6669, 0.5695], ["Si", 0.333, 0.0002, 0.5694], ["Si", 0.1664, 0.1666, 0.5698], ["Si", 0.3332, 0.5001, 0.5695], ["Si", 0.5002, 0.8335, 0.5692], ["Si", 0.4995, 0.3338, 0.5698], ["Si", 0.6666, 0.6666, 0.5696], ["Si", 0.8338, 0.0005, 0.5693], ["Si", 0.6672, 0.1676, 0.5696], ["Si", 0.8338, 0.5004, 0.5698], ["Si", 0.9997, 0.8334, 0.5698], ["Si", 0.0001, 0.334, 0.5702], ["C", 0.1667, 0.5, 0.5552], ["C", 0.3333, 0.8333, 0.5552], ["C", 0.1667, 1.0, 0.5552], ["C", 0.3333, 0.3333, 0.5552], ["C", 0.5, 0.6667, 0.5552], ["C", 0.5, 0.1667, 0.5552], ["C", 0.6667, 0.5, 0.5552], ["C", 0.8333, 0.8333, 0.5552], ["C", 0.6667, 1.0, 0.5552], ["C", 0.8333, 0.3333, 0.5552], ["C", 0.0, 0.6667, 0.5552], ["C", 0.0, 0.1667, 0.5552], ["Si", 0.1667, 0.5, 0.5119], ["Si", 0.3333, 0.8333, 0.5119], ["Si", 0.1667, 1.0, 0.5119], ["Si", 0.3333, 0.3333, 0.5119], ["Si", 0.5, 0.6667, 0.5119], ["Si", 0.5, 0.1667, 0.5119], ["Si", 0.6667, 0.5, 0.5119], ["Si", 0.8333, 0.8333, 0.5119], ["Si", 0.6667, 1.0, 0.5119], ["Si", 0.8333, 0.3333, 0.5119], ["Si", 0.0, 0.6667, 0.5119], ["Si", 0.0, 0.1667, 0.5119], ["C", 0.1667, 0.6667, 0.4975], ["C", 0.3333, 0.0, 0.4975], ["C", 0.1667, 0.1667, 0.4975], ["C", 0.3333, 0.5, 0.4975], ["C", 0.5, 0.8333, 0.4975], ["C", 0.5, 0.3333, 0.4975], ["C", 0.6667, 0.6667, 0.4975], ["C", 0.8333, 0.0, 0.4975], ["C", 0.6667, 0.1667, 0.4975], ["C", 0.8333, 0.5, 0.4975], ["C", 0.0, 0.8333, 0.4975], ["C", 0.0, 0.3333, 0.4975], ["Si", 0.1667, 0.6667, 0.4543], ["Si", 0.3333, 0.0, 0.4543], ["Si", 0.1667, 0.1667, 0.4543], ["Si", 0.3333, 0.5, 0.4543], ["Si", 0.5, 0.8333, 0.4543], ["Si", 0.5, 0.3333, 0.4543], ["Si", 0.6667, 0.6667, 0.4543], ["Si", 0.8333, 0.0, 0.4543], ["Si", 0.6667, 0.1667, 0.4543], ["Si", 0.8333, 0.5, 0.4543], ["Si", 0.0, 0.8333, 0.4543], ["Si", 0.0, 0.3333, 0.4543], ["C", 1.0, 0.5, 0.44], ["C", 0.1667, 0.8333, 0.44], ["C", 0.0, 0.0, 0.44], ["C", 0.1667, 0.3333, 0.44], ["C", 0.3333, 0.6667, 0.44], ["C", 0.3333, 0.1667, 0.44], ["C", 0.5, 0.5, 0.44], ["C", 0.6667, 0.8333, 0.44], ["C", 0.5, 1.0, 0.44], ["C", 0.6667, 0.3333, 0.44], ["C", 0.8333, 0.6667, 0.44], ["C", 0.8333, 0.1667, 0.44], ["Si", 1.0, 0.5, 0.3966], ["Si", 0.1667, 0.8333, 0.3966], ["Si", 0.0, 0.0, 0.3966], ["Si", 0.1667, 0.3333, 0.3966], ["Si", 0.3333, 0.6667, 0.3966], ["Si", 0.3333, 0.1667, 0.3966], ["Si", 0.5, 0.5, 0.3966], ["Si", 0.6667, 0.8333, 0.3966], ["Si", 0.5, 1.0, 0.3966], ["Si", 0.6667, 0.3333, 0.3966], ["Si", 0.8333, 0.6667, 0.3966], ["Si", 0.8333, 0.1667, 0.3966], ["C", 0.1667, 0.6667, 0.3822], ["C", 0.3333, 0.0, 0.3822], ["C", 0.1667, 0.1667, 0.3822], ["C", 0.3333, 0.5, 0.3822], ["C", 0.5, 0.8333, 0.3822], ["C", 0.5, 0.3333, 0.3822], ["C", 0.6667, 0.6667, 0.3822], ["C", 0.8333, 0.0, 0.3822], ["C", 0.6667, 0.1667, 0.3822], ["C", 0.8333, 0.5, 0.3822], ["C", 0.0, 0.8333, 0.3822], ["C", 0.0, 0.3333, 0.3822], ["H", 0.1667, 0.6667, 0.3577], ["H", 0.3333, 0.0, 0.3577], ["H", 0.1667, 0.1667, 0.3577], ["H", 0.3333, 0.5, 0.3577], ["H", 0.5, 0.8333, 0.3577], ["H", 0.5, 0.3333, 0.3577], ["H", 0.6667, 0.6667, 0.3577], ["H", 0.8333, 0.0, 0.3577], ["H", 0.6667, 0.1667, 0.3577], ["H", 0.8333, 0.5, 0.3577], ["H", 0.0, 0.8333, 0.3577], ["H", 0.0, 0.3333, 0.3577], ["Si", 0.9962, 0.5043, 0.0014], ["Si", 0.1668, 0.8354, 0.0018], ["Si", 0.0051, 0.0028, 0.9992], ["Si", 0.1638, 0.3408, 0.998], ["Si", 0.3323, 0.6736, 0.0008], ["Si", 0.3324, 0.1688, 0.0017], ["Si", 0.4956, 0.4995, 0.9987], ["Si", 0.6609, 0.8369, 0.9968], ["Si", 0.4977, 0.0026, 0.999], ["Si", 0.6648, 0.3344, 1.0], ["Si", 0.8305, 0.6687, 0.9985], ["Si", 0.8338, 0.1719, 0.9991], ["C", 0.1653, 0.6688, 0.0155], ["C", 0.3332, 0.0028, 0.0153], ["C", 0.166, 0.1727, 0.0135], ["C", 0.3319, 0.504, 0.0133], ["C", 0.4996, 0.8373, 0.014], ["C", 0.499, 0.3358, 0.0146], ["C", 0.6629, 0.6696, 0.0119], ["C", 0.8335, 0.0006, 0.012], ["C", 0.6655, 0.1682, 0.0137], ["C", 0.8292, 0.5024, 0.0143], ["C", 0.998, 0.8343, 0.0141], ["C", 0.9987, 0.3371, 0.0144], ["Si", 0.1666, 0.6669, 0.0582], ["Si", 0.3338, 0.0006, 0.058], ["Si", 0.1661, 0.168, 0.0573], ["Si", 0.333, 0.5005, 0.0571], ["Si", 0.5005, 0.8341, 0.0574], ["Si", 0.5001, 0.334, 0.0577], ["Si", 0.6659, 0.6675, 0.0565], ["Si", 0.8331, 0.9996, 0.0566], ["Si", 0.6664, 0.1668, 0.0572], ["Si", 0.8323, 0.5004, 0.0576], ["Si", 0.9991, 0.8334, 0.0575], ["Si", 0.9999, 0.3337, 0.0575], ["C", 0.1667, 0.5, 0.0719], ["C", 0.3333, 0.8333, 0.0719], ["C", 0.1667, 1.0, 0.0719], ["C", 0.3333, 0.3333, 0.0719], ["C", 0.5, 0.6667, 0.0719], ["C", 0.5, 0.1667, 0.0719], ["C", 0.6667, 0.5, 0.0719], ["C", 0.8333, 0.8333, 0.0719], ["C", 0.6667, 1.0, 0.0719], ["C", 0.8333, 0.3333, 0.0719], ["C", 0.0, 0.6667, 0.0719], ["C", 0.0, 0.1667, 0.0719], ["Si", 0.1667, 0.5, 0.1152], ["Si", 0.3333, 0.8333, 0.1152], ["Si", 0.1667, 1.0, 0.1152], ["Si", 0.3333, 0.3333, 0.1152], ["Si", 0.5, 0.6667, 0.1152], ["Si", 0.5, 0.1667, 0.1152], ["Si", 0.6667, 0.5, 0.1152], ["Si", 0.8333, 0.8333, 0.1152], ["Si", 0.6667, 1.0, 0.1152], ["Si", 0.8333, 0.3333, 0.1152], ["Si", 0.0, 0.6667, 0.1152], ["Si", 0.0, 0.1667, 0.1152], ["C", 0.1667, 0.6667, 0.1297], ["C", 0.3333, 0.0, 0.1297], ["C", 0.1667, 0.1667, 0.1297], ["C", 0.3333, 0.5, 0.1297], ["C", 0.5, 0.8333, 0.1297], ["C", 0.5, 0.3333, 0.1297], ["C", 0.6667, 0.6667, 0.1297], ["C", 0.8333, 0.0, 0.1297], ["C", 0.6667, 0.1667, 0.1297], ["C", 0.8333, 0.5, 0.1297], ["C", 0.0, 0.8333, 0.1297], ["C", 0.0, 0.3333, 0.1297], ["Si", 0.1667, 0.6667, 0.1729], ["Si", 0.3333, 0.0, 0.1729], ["Si", 0.1667, 0.1667, 0.1729], ["Si", 0.3333, 0.5, 0.1729], ["Si", 0.5, 0.8333, 0.1729], ["Si", 0.5, 0.3333, 0.1729], ["Si", 0.6667, 0.6667, 0.1729], ["Si", 0.8333, 0.0, 0.1729], ["Si", 0.6667, 0.1667, 0.1729], ["Si", 0.8333, 0.5, 0.1729], ["Si", 0.0, 0.8333, 0.1729], ["Si", 0.0, 0.3333, 0.1729], ["C", 1.0, 0.5, 0.1871], ["C", 0.1667, 0.8333, 0.1871], ["C", 0.0, 0.0, 0.1871], ["C", 0.1667, 0.3333, 0.1871], ["C", 0.3333, 0.6667, 0.1871], ["C", 0.3333, 0.1667, 0.1871], ["C", 0.5, 0.5, 0.1871], ["C", 0.6667, 0.8333, 0.1871], ["C", 0.5, 1.0, 0.1871], ["C", 0.6667, 0.3333, 0.1871], ["C", 0.8333, 0.6667, 0.1871], ["C", 0.8333, 0.1667, 0.1871], ["Si", 1.0, 0.5, 0.2305], ["Si", 0.1667, 0.8333, 0.2305], ["Si", 0.0, 0.0, 0.2305], ["Si", 0.1667, 0.3333, 0.2305], ["Si", 0.3333, 0.6667, 0.2305], ["Si", 0.3333, 0.1667, 0.2305], ["Si", 0.5, 0.5, 0.2305], ["Si", 0.6667, 0.8333, 0.2305], ["Si", 0.5, 1.0, 0.2305], ["Si", 0.6667, 0.3333, 0.2305], ["Si", 0.8333, 0.6667, 0.2305], ["Si", 0.8333, 0.1667, 0.2305], ["C", 0.1667, 0.6667, 0.2449], ["C", 0.3333, 0.0, 0.2449], ["C", 0.1667, 0.1667, 0.2449], ["C", 0.3333, 0.5, 0.2449], ["C", 0.5, 0.8333, 0.2449], ["C", 0.5, 0.3333, 0.2449], ["C", 0.6667, 0.6667, 0.2449], ["C", 0.8333, 0.0, 0.2449], ["C", 0.6667, 0.1667, 0.2449], ["C", 0.8333, 0.5, 0.2449], ["C", 0.0, 0.8333, 0.2449], ["C", 0.0, 0.3333, 0.2449], ["H", 0.1667, 0.6667, 0.2694], ["H", 0.3333, 0.0, 0.2694], ["H", 0.1667, 0.1667, 0.2694], ["H", 0.3333, 0.5, 0.2694], ["H", 0.5, 0.8333, 0.2694], ["H", 0.5, 0.3333, 0.2694], ["H", 0.6667, 0.6667, 0.2694], ["H", 0.8333, 0.0, 0.2694], ["H", 0.6667, 0.1667, 0.2694], ["H", 0.8333, 0.5, 0.2694], ["H", 0.0, 0.8333, 0.2694], ["H", 0.0, 0.3333, 0.2694], ["Hf", 0.4361, 0.0906, 0.8727], ["Hf", 0.0915, 0.4232, 0.8305], ["O", 0.5849, 0.6124, 0.7194], ["O", 0.5763, 0.6347, 0.8453], ["O", 0.6527, 0.8526, 0.9586], ["O", 0.874, 0.641, 0.8723], ["O", 0.2524, 0.3907, 0.739], ["Hf", 0.3679, 0.1758, 0.7521], ["O", 0.8296, 0.6664, 0.9611], ["O", 0.6033, 0.1137, 0.8397], ["O", 0.6547, 0.4707, 0.9057], ["O", 0.4883, 0.993, 0.9619], ["O", 0.4848, 0.3198, 0.7144], ["O", 0.7282, 0.4774, 0.8167], ["O", 0.9461, 0.9493, 0.7235], ["O", 0.6596, 0.3417, 0.6648], ["O", 0.7574, 0.4977, 0.7363], ["O", 0.4328, 0.7712, 0.8271], ["Sc", 0.6812, 0.5151, 0.6939], ["Hf", 0.719, 0.0452, 0.8717], ["O", 0.776, 0.2707, 0.784], ["Hf", 0.2367, 0.7825, 0.8112], ["Hf", 0.6102, 0.7826, 0.8061], ["O", 0.1504, 0.5681, 0.7953], ["O", 0.0745, 0.781, 0.7198], ["Hf", 0.5163, 0.1617, 0.6908], ["O", 0.3266, 0.6855, 0.9625], ["Hf", 0.8743, 0.6138, 0.9207], ["O", 0.6422, 0.9607, 0.7807], ["O", 0.1764, 0.0776, 0.7714], ["O", 0.8682, 0.0728, 0.9], ["O", 0.2748, 0.9262, 0.8484], ["O", 0.1815, 0.3384, 0.6648], ["Hf", 0.6722, 0.518, 0.8568], ["Hf", 0.1949, 0.9851, 0.9345], ["O", 0.3301, 0.1584, 0.6653], ["O", 0.1635, 0.6335, 0.8497], ["O", 0.7513, 0.9528, 0.8336], ["O", 0.332, 0.1646, 0.9638], ["Hf", 0.2618, 0.5711, 0.7583], ["Hf", 0.1167, 0.9575, 0.6969], ["O", 0.9201, 0.0237, 0.781], ["O", 0.4967, 0.5162, 0.6658], ["Hf", 0.8349, 0.1269, 0.803], ["O", 0.5772, 0.0725, 0.9004], ["Hf", 0.5039, 0.3326, 0.937], ["O", 0.1738, 0.8432, 0.9647], ["O", 0.0239, 0.0072, 0.9607], ["O", 0.9034, 0.2452, 0.8433], ["Hf", 0.8294, 0.0226, 0.6977], ["Hf", 0.4004, 0.6495, 0.8639], ["Hf", 0.6191, 0.5466, 0.7616], ["O", 0.0625, 0.5111, 0.7319], ["Sc", 0.1163, 0.7544, 0.8783], ["O", 0.32, 0.6435, 0.9064], ["Hf", 0.5094, 0.7172, 0.6933], ["O", 0.7529, 0.7279, 0.7832], ["O", 0.3577, 0.1686, 0.9068], ["O", 0.8424, 0.1755, 0.9621], ["O", 0.338, 0.8015, 0.77], ["O", 0.9889, 0.9948, 0.6654], ["Sc", 0.9757, 0.8683, 0.7716], ["O", 0.2987, 0.8935, 0.9078], ["Sc", 0.3164, 0.3448, 0.6956], ["O", 0.2621, 0.4449, 0.8505], ["O", 0.072, 0.7969, 0.7975], ["O", 0.1677, 0.8368, 0.6647], ["Hf", 0.4617, 0.8613, 0.9265], ["O", 0.0147, 0.5236, 0.6656], ["O", 0.339, 0.6958, 0.7189], ["O", 0.9999, 0.5194, 0.9641], ["O", 0.3603, 0.0189, 0.7212], ["O", 0.0324, 0.5726, 0.9082], ["O", 0.8315, 0.1519, 0.6645], ["O", 0.6547, 0.3322, 0.9621], ["O", 0.203, 0.1552, 0.7173], ["O", 0.1615, 0.3653, 0.9604], ["O", 0.6239, 0.9083, 0.7165], ["Hf", 0.6048, 0.2644, 0.8096], ["Sc", 0.8507, 0.0188, 0.942], ["O", 0.4822, 0.4764, 0.9611], ["O", 0.5667, 0.838, 0.8879], ["O", 0.3369, 0.6762, 0.6637], ["Hf", 0.1431, 0.6608, 0.6978], ["Hf", 0.5088, 0.9664, 0.7494], ["Hf", 0.1586, 0.528, 0.938], ["O", 0.4963, 0.3473, 0.7798], ["O", 0.4687, 0.6182, 0.7755], ["O", 0.0227, 0.8309, 0.9113], ["O", 0.6747, 0.8423, 0.6639], ["Hf", 0.0729, 0.1837, 0.7528], ["O", 0.4679, 0.0947, 0.7787], ["O", 0.5161, 0.2924, 0.8513], ["O", 0.914, 0.1908, 0.7276], ["Sc", 0.843, 0.3517, 0.7414], ["O", 0.5027, 0.0081, 0.6632], ["O", 0.8214, 0.659, 0.6652], ["O", 0.0539, 0.2952, 0.7903], ["O", 0.6491, 0.177, 0.7245]]}, "structure_after_r2scan": {"lattice_angstrom": [[9.228, 5.328, 0.0], [-9.228, 5.328, 0.0], [0.0, 0.0, 43.698]], "sites_fractional": [["Si", 0.0022, 0.5017, 0.6286], ["Si", 0.168, 0.8326, 0.6268], ["Si", 0.9989, 0.999, 0.6271], ["Si", 0.1681, 0.3329, 0.6284], ["Si", 0.333, 0.6664, 0.6264], ["Si", 0.3326, 0.1639, 0.6274], ["Si", 0.4988, 0.5016, 0.6273], ["Si", 0.67, 0.8344, 0.6256], ["Si", 0.501, 0.9986, 0.6262], ["Si", 0.668, 0.3345, 0.6267], ["Si", 0.8333, 0.6658, 0.6282], ["Si", 0.8343, 0.1654, 0.628], ["C", 0.1672, 0.6667, 0.6127], ["C", 0.3339, 0.9992, 0.6126], ["C", 0.1666, 0.1654, 0.6134], ["C", 0.333, 0.4998, 0.6128], ["C", 0.5014, 0.8326, 0.6125], ["C", 0.4993, 0.3337, 0.6136], ["C", 0.6671, 0.6659, 0.6129], ["C", 0.835, 0.0006, 0.6123], ["C", 0.6684, 0.1676, 0.6131], ["C", 0.835, 0.5002, 0.6135], ["C", 0.0002, 0.8326, 0.6135], ["C", 0.001, 0.3338, 0.6143], ["Si", 0.1665, 0.6664, 0.5696], ["Si", 0.3331, 0.9999, 0.5695], ["Si", 0.1665, 0.1663, 0.5699], ["Si", 0.3331, 0.4998, 0.5697], ["Si", 0.5001, 0.833, 0.5693], ["Si", 0.4995, 0.3334, 0.5698], ["Si", 0.6666, 0.6662, 0.5696], ["Si", 0.8338, 0.0003, 0.5693], ["Si", 0.6674, 0.1671, 0.5697], ["Si", 0.8338, 0.5, 0.5699], ["Si", 0.9998, 0.833, 0.5699], ["Si", 0.0001, 0.3335, 0.5704], ["C", 0.1667, 0.5, 0.5552], ["C", 0.3333, 0.8333, 0.5552], ["C", 0.1667, 1.0, 0.5552], ["C", 0.3333, 0.3333, 0.5552], ["C", 0.5, 0.6667, 0.5552], ["C", 0.5, 0.1667, 0.5552], ["C", 0.6667, 0.5, 0.5552], ["C", 0.8333, 0.8333, 0.5552], ["C", 0.6667, 1.0, 0.5552], ["C", 0.8333, 0.3333, 0.5552], ["C", 0.0, 0.6667, 0.5552], ["C", 0.0, 0.1667, 0.5552], ["Si", 0.1667, 0.5, 0.5119], ["Si", 0.3333, 0.8333, 0.5119], ["Si", 0.1667, 1.0, 0.5119], ["Si", 0.3333, 0.3333, 0.5119], ["Si", 0.5, 0.6667, 0.5119], ["Si", 0.5, 0.1667, 0.5119], ["Si", 0.6667, 0.5, 0.5119], ["Si", 0.8333, 0.8333, 0.5119], ["Si", 0.6667, 1.0, 0.5119], ["Si", 0.8333, 0.3333, 0.5119], ["Si", 0.0, 0.6667, 0.5119], ["Si", 0.0, 0.1667, 0.5119], ["C", 0.1667, 0.6667, 0.4975], ["C", 0.3333, 0.0, 0.4975], ["C", 0.1667, 0.1667, 0.4975], ["C", 0.3333, 0.5, 0.4975], ["C", 0.5, 0.8333, 0.4975], ["C", 0.5, 0.3333, 0.4975], ["C", 0.6667, 0.6667, 0.4975], ["C", 0.8333, 0.0, 0.4975], ["C", 0.6667, 0.1667, 0.4975], ["C", 0.8333, 0.5, 0.4975], ["C", 0.0, 0.8333, 0.4975], ["C", 0.0, 0.3333, 0.4975], ["Si", 0.1667, 0.6667, 0.4543], ["Si", 0.3333, 0.0, 0.4543], ["Si", 0.1667, 0.1667, 0.4543], ["Si", 0.3333, 0.5, 0.4543], ["Si", 0.5, 0.8333, 0.4543], ["Si", 0.5, 0.3333, 0.4543], ["Si", 0.6667, 0.6667, 0.4543], ["Si", 0.8333, 0.0, 0.4543], ["Si", 0.6667, 0.1667, 0.4543], ["Si", 0.8333, 0.5, 0.4543], ["Si", 0.0, 0.8333, 0.4543], ["Si", 0.0, 0.3333, 0.4543], ["C", 1.0, 0.5, 0.44], ["C", 0.1667, 0.8333, 0.44], ["C", 0.0, 0.0, 0.44], ["C", 0.1667, 0.3333, 0.44], ["C", 0.3333, 0.6667, 0.44], ["C", 0.3333, 0.1667, 0.44], ["C", 0.5, 0.5, 0.44], ["C", 0.6667, 0.8333, 0.44], ["C", 0.5, 1.0, 0.44], ["C", 0.6667, 0.3333, 0.44], ["C", 0.8333, 0.6667, 0.44], ["C", 0.8333, 0.1667, 0.44], ["Si", 1.0, 0.5, 0.3966], ["Si", 0.1667, 0.8333, 0.3966], ["Si", 0.0, 0.0, 0.3966], ["Si", 0.1667, 0.3333, 0.3966], ["Si", 0.3333, 0.6667, 0.3966], ["Si", 0.3333, 0.1667, 0.3966], ["Si", 0.5, 0.5, 0.3966], ["Si", 0.6667, 0.8333, 0.3966], ["Si", 0.5, 1.0, 0.3966], ["Si", 0.6667, 0.3333, 0.3966], ["Si", 0.8333, 0.6667, 0.3966], ["Si", 0.8333, 0.1667, 0.3966], ["C", 0.1667, 0.6667, 0.3822], ["C", 0.3333, 0.0, 0.3822], ["C", 0.1667, 0.1667, 0.3822], ["C", 0.3333, 0.5, 0.3822], ["C", 0.5, 0.8333, 0.3822], ["C", 0.5, 0.3333, 0.3822], ["C", 0.6667, 0.6667, 0.3822], ["C", 0.8333, 0.0, 0.3822], ["C", 0.6667, 0.1667, 0.3822], ["C", 0.8333, 0.5, 0.3822], ["C", 0.0, 0.8333, 0.3822], ["C", 0.0, 0.3333, 0.3822], ["H", 0.1667, 0.6667, 0.3577], ["H", 0.3333, 0.0, 0.3577], ["H", 0.1667, 0.1667, 0.3577], ["H", 0.3333, 0.5, 0.3577], ["H", 0.5, 0.8333, 0.3577], ["H", 0.5, 0.3333, 0.3577], ["H", 0.6667, 0.6667, 0.3577], ["H", 0.8333, 0.0, 0.3577], ["H", 0.6667, 0.1667, 0.3577], ["H", 0.8333, 0.5, 0.3577], ["H", 0.0, 0.8333, 0.3577], ["H", 0.0, 0.3333, 0.3577], ["Si", 0.9967, 0.5019, 0.0013], ["Si", 0.1673, 0.8326, 0.0023], ["Si", 0.006, 0.9996, 0.9993], ["Si", 0.1642, 0.337, 0.9987], ["Si", 0.3323, 0.6699, 0.0012], ["Si", 0.3323, 0.1652, 0.0018], ["Si", 0.4962, 0.4958, 0.9986], ["Si", 0.661, 0.8333, 0.9974], ["Si", 0.4975, 0.9985, 0.999], ["Si", 0.6653, 0.3311, 0.0004], ["Si", 0.8311, 0.6659, 0.9989], ["Si", 0.8342, 0.1688, 0.9991], ["C", 0.1655, 0.6659, 0.0156], ["C", 0.3338, 0.0002, 0.0154], ["C", 0.1664, 0.1699, 0.0137], ["C", 0.3328, 0.5011, 0.0134], ["C", 0.4994, 0.8341, 0.0142], ["C", 0.4992, 0.3327, 0.0147], ["C", 0.6632, 0.6665, 0.0121], ["C", 0.834, 0.998, 0.0122], ["C", 0.6656, 0.1648, 0.0137], ["C", 0.8299, 0.4998, 0.0144], ["C", 0.9985, 0.8317, 0.0144], ["C", 0.9987, 0.3348, 0.0144], ["Si", 0.1665, 0.6663, 0.0582], ["Si", 0.3341, 0.0002, 0.058], ["Si", 0.1662, 0.1675, 0.0573], ["Si", 0.3333, 0.5, 0.0571], ["Si", 0.5002, 0.8335, 0.0574], ["Si", 0.5, 0.3334, 0.0577], ["Si", 0.6657, 0.6668, 0.0565], ["Si", 0.8333, 0.999, 0.0566], ["Si", 0.6663, 0.1661, 0.0571], ["Si", 0.8325, 0.4998, 0.0576], ["Si", 0.9992, 0.8329, 0.0575], ["Si", 0.9998, 0.3334, 0.0574], ["C", 0.1667, 0.5, 0.0719], ["C", 0.3333, 0.8333, 0.0719], ["C", 0.1667, 1.0, 0.0719], ["C", 0.3333, 0.3333, 0.0719], ["C", 0.5, 0.6667, 0.0719], ["C", 0.5, 0.1667, 0.0719], ["C", 0.6667, 0.5, 0.0719], ["C", 0.8333, 0.8333, 0.0719], ["C", 0.6667, 1.0, 0.0719], ["C", 0.8333, 0.3333, 0.0719], ["C", 0.0, 0.6667, 0.0719], ["C", 0.0, 0.1667, 0.0719], ["Si", 0.1667, 0.5, 0.1152], ["Si", 0.3333, 0.8333, 0.1152], ["Si", 0.1667, 1.0, 0.1152], ["Si", 0.3333, 0.3333, 0.1152], ["Si", 0.5, 0.6667, 0.1152], ["Si", 0.5, 0.1667, 0.1152], ["Si", 0.6667, 0.5, 0.1152], ["Si", 0.8333, 0.8333, 0.1152], ["Si", 0.6667, 1.0, 0.1152], ["Si", 0.8333, 0.3333, 0.1152], ["Si", 0.0, 0.6667, 0.1152], ["Si", 0.0, 0.1667, 0.1152], ["C", 0.1667, 0.6667, 0.1297], ["C", 0.3333, 0.0, 0.1297], ["C", 0.1667, 0.1667, 0.1297], ["C", 0.3333, 0.5, 0.1297], ["C", 0.5, 0.8333, 0.1297], ["C", 0.5, 0.3333, 0.1297], ["C", 0.6667, 0.6667, 0.1297], ["C", 0.8333, 0.0, 0.1297], ["C", 0.6667, 0.1667, 0.1297], ["C", 0.8333, 0.5, 0.1297], ["C", 0.0, 0.8333, 0.1297], ["C", 0.0, 0.3333, 0.1297], ["Si", 0.1667, 0.6667, 0.1729], ["Si", 0.3333, 0.0, 0.1729], ["Si", 0.1667, 0.1667, 0.1729], ["Si", 0.3333, 0.5, 0.1729], ["Si", 0.5, 0.8333, 0.1729], ["Si", 0.5, 0.3333, 0.1729], ["Si", 0.6667, 0.6667, 0.1729], ["Si", 0.8333, 0.0, 0.1729], ["Si", 0.6667, 0.1667, 0.1729], ["Si", 0.8333, 0.5, 0.1729], ["Si", 0.0, 0.8333, 0.1729], ["Si", 0.0, 0.3333, 0.1729], ["C", 1.0, 0.5, 0.1871], ["C", 0.1667, 0.8333, 0.1871], ["C", 0.0, 0.0, 0.1871], ["C", 0.1667, 0.3333, 0.1871], ["C", 0.3333, 0.6667, 0.1871], ["C", 0.3333, 0.1667, 0.1871], ["C", 0.5, 0.5, 0.1871], ["C", 0.6667, 0.8333, 0.1871], ["C", 0.5, 1.0, 0.1871], ["C", 0.6667, 0.3333, 0.1871], ["C", 0.8333, 0.6667, 0.1871], ["C", 0.8333, 0.1667, 0.1871], ["Si", 1.0, 0.5, 0.2305], ["Si", 0.1667, 0.8333, 0.2305], ["Si", 0.0, 0.0, 0.2305], ["Si", 0.1667, 0.3333, 0.2305], ["Si", 0.3333, 0.6667, 0.2305], ["Si", 0.3333, 0.1667, 0.2305], ["Si", 0.5, 0.5, 0.2305], ["Si", 0.6667, 0.8333, 0.2305], ["Si", 0.5, 1.0, 0.2305], ["Si", 0.6667, 0.3333, 0.2305], ["Si", 0.8333, 0.6667, 0.2305], ["Si", 0.8333, 0.1667, 0.2305], ["C", 0.1667, 0.6667, 0.2449], ["C", 0.3333, 0.0, 0.2449], ["C", 0.1667, 0.1667, 0.2449], ["C", 0.3333, 0.5, 0.2449], ["C", 0.5, 0.8333, 0.2449], ["C", 0.5, 0.3333, 0.2449], ["C", 0.6667, 0.6667, 0.2449], ["C", 0.8333, 0.0, 0.2449], ["C", 0.6667, 0.1667, 0.2449], ["C", 0.8333, 0.5, 0.2449], ["C", 0.0, 0.8333, 0.2449], ["C", 0.0, 0.3333, 0.2449], ["H", 0.1667, 0.6667, 0.2694], ["H", 0.3333, 0.0, 0.2694], ["H", 0.1667, 0.1667, 0.2694], ["H", 0.3333, 0.5, 0.2694], ["H", 0.5, 0.8333, 0.2694], ["H", 0.5, 0.3333, 0.2694], ["H", 0.6667, 0.6667, 0.2694], ["H", 0.8333, 0.0, 0.2694], ["H", 0.6667, 0.1667, 0.2694], ["H", 0.8333, 0.5, 0.2694], ["H", 0.0, 0.8333, 0.2694], ["H", 0.0, 0.3333, 0.2694], ["Hf", 0.4373, 0.0681, 0.8729], ["Hf", 0.0859, 0.4025, 0.8312], ["O", 0.5906, 0.6057, 0.7188], ["O", 0.5836, 0.6086, 0.846], ["O", 0.6525, 0.8468, 0.9591], ["O", 0.8775, 0.6289, 0.8747], ["O", 0.2535, 0.3737, 0.7394], ["Hf", 0.372, 0.1593, 0.753], ["O", 0.8296, 0.6619, 0.9616], ["O", 0.6008, 0.0876, 0.8398], ["O", 0.6598, 0.4539, 0.9066], ["O", 0.4876, 0.9845, 0.9618], ["O", 0.4875, 0.311, 0.7161], ["O", 0.749, 0.4475, 0.8208], ["O", 0.9459, 0.9368, 0.7231], ["O", 0.6598, 0.3354, 0.665], ["O", 0.7622, 0.4861, 0.7353], ["O", 0.429, 0.7381, 0.8293], ["Sc", 0.6868, 0.5092, 0.6931], ["Hf", 0.7235, 0.0261, 0.8713], ["O", 0.7787, 0.2487, 0.7835], ["Hf", 0.2278, 0.7543, 0.8119], ["Hf", 0.6083, 0.7587, 0.8057], ["O", 0.1597, 0.5421, 0.795], ["O", 0.0779, 0.7723, 0.7206], ["Hf", 0.5204, 0.1544, 0.6912], ["O", 0.3253, 0.6782, 0.9629], ["Hf", 0.8789, 0.5992, 0.9228], ["O", 0.6385, 0.9344, 0.7807], ["O", 0.1796, 0.0609, 0.7718], ["O", 0.8735, 0.0626, 0.9002], ["O", 0.2755, 0.9015, 0.8486], ["O", 0.1826, 0.333, 0.6654], ["Hf", 0.6816, 0.4949, 0.8581], ["Hf", 0.1985, 0.9751, 0.9344], ["O", 0.3343, 0.1573, 0.6657], ["O", 0.1227, 0.6028, 0.8471], ["O", 0.7498, 0.9272, 0.8335], ["O", 0.3323, 0.1578, 0.964], ["Hf", 0.2661, 0.5578, 0.7571], ["Hf", 0.1133, 0.9451, 0.6967], ["O", 0.9183, 0.9977, 0.7805], ["O", 0.4978, 0.5096, 0.666], ["Hf", 0.8335, 0.1016, 0.8026], ["O", 0.5803, 0.0513, 0.9003], ["Hf", 0.504, 0.3223, 0.9374], ["O", 0.1758, 0.8377, 0.9654], ["O", 0.0245, 0.0011, 0.961], ["O", 0.8978, 0.2185, 0.8434], ["Hf", 0.8325, 0.0157, 0.697], ["Hf", 0.4191, 0.628, 0.8658], ["Hf", 0.6161, 0.5267, 0.7598], ["O", 0.0728, 0.504, 0.7311], ["Sc", 0.1112, 0.7358, 0.8783], ["O", 0.3259, 0.6286, 0.9068], ["Hf", 0.513, 0.7088, 0.6926], ["O", 0.7505, 0.7001, 0.7835], ["O", 0.3644, 0.1538, 0.9069], ["O", 0.8433, 0.1685, 0.9622], ["O", 0.3406, 0.7827, 0.7721], ["O", 0.9906, 0.9927, 0.6654], ["Sc", 0.9742, 0.8443, 0.7699], ["O", 0.301, 0.8788, 0.9083], ["Sc", 0.3162, 0.3274, 0.6951], ["O", 0.2547, 0.4318, 0.8533], ["O", 0.0712, 0.7756, 0.796], ["O", 0.1687, 0.8315, 0.6648], ["Hf", 0.4663, 0.8488, 0.9271], ["O", 0.0145, 0.5192, 0.6659], ["O", 0.3514, 0.7006, 0.7199], ["O", 0.0016, 0.5165, 0.9638], ["O", 0.3667, 0.007, 0.7214], ["O", 0.0376, 0.56, 0.9083], ["O", 0.8307, 0.1484, 0.6651], ["O", 0.6561, 0.3272, 0.9627], ["O", 0.2059, 0.1396, 0.7178], ["O", 0.162, 0.3579, 0.961], ["O", 0.6302, 0.8979, 0.7167], ["Hf", 0.6102, 0.2435, 0.8102], ["Sc", 0.8519, 0.0112, 0.9423], ["O", 0.4842, 0.4692, 0.9611], ["O", 0.5767, 0.8192, 0.8895], ["O", 0.3353, 0.6702, 0.6643], ["Hf", 0.1494, 0.6547, 0.6974], ["Hf", 0.5038, 0.941, 0.7489], ["Hf", 0.1623, 0.5193, 0.938], ["O", 0.5067, 0.3318, 0.7809], ["O", 0.4688, 0.5972, 0.7751], ["O", 0.0252, 0.8161, 0.9128], ["O", 0.6757, 0.8374, 0.6637], ["Hf", 0.0742, 0.1646, 0.7534], ["O", 0.4732, 0.0767, 0.7781], ["O", 0.5192, 0.2705, 0.852], ["O", 0.9186, 0.1788, 0.7283], ["Sc", 0.8452, 0.334, 0.7409], ["O", 0.5028, 0.0015, 0.6634], ["O", 0.825, 0.659, 0.6654], ["O", 0.0508, 0.2666, 0.7918], ["O", 0.6547, 0.1672, 0.724]]}, "definitions": "The barrier for holes is the channel's valence edge less the insulator's, and that for electrons is the insulator's conduction edge less the channel's. By our own rule, the glass's valence edge passes over one filled level for every 20 anions, which in oxides usually puts it 0.2 to 0.7 eV under the highest, and with nitrogen can put it further. Its conduction edge passes over up to as many empty levels that are spread over fewer than ten atoms.", "run_times": ["r²SCAN and HSE06 on the channel's crystal (8 atoms): 8 s on 16 vCPUs (Intel Xeon).", "melt, quench and vibrations of the glass with PET-MAD, 6 runs (87 atoms): 2,039 to 2,196 s each on 4 vCPUs (AMD EPYC).", "r²SCAN relaxation of the glass in the DFT code, 6 runs (87 atoms): 123 to 295 s each on 16 vCPUs (AMD EPYC, Intel Xeon).", "levels of the glass in the DFT code, once with HSE06 and twice with dielectric-dependent PBE0, 6 runs (87 atoms): 292 to 955 s each on 16 vCPUs (AMD EPYC, Intel Xeon).", "melt and quench of the insulator on the channel with PET-MAD, 10 runs (267 atoms): 699 to 1,889 s each on 16 vCPUs (AMD EPYC, Intel Xeon).", "r²SCAN relaxation of the stack in the DFT code, 10 runs (363 atoms): 223 to 394 s each on 16 vCPUs (AMD EPYC, Intel Xeon)."]}